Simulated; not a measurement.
{"formula": "C4H12AuN", "space_group": "P4/nmm", "property": "refractive index and optical absorption", "method": {"name": "r²SCAN+rVV10 by independent particles, moved to HSE06's gap, without excitons, local fields, phonons or spin–orbit coupling", "program": "dft", "known_error": "In our tests on three crystals of molecules or rare-gas atoms the refractive index was 6 to 9% too high, partly because their relaxed cells are denser than the measured ones."}, "notes": ["If p, d or f levels of Au form a band edge, spin–orbit coupling mixes them, which can shrink the spread between polarisations.", "The onsets rest on HSE06's gap, which is too narrow in such crystals, and leave out excitons, which lower a real edge and so take back much of that error, or reverse it. In our two tests, that gap lay 0.3 and 0.4 eV above the measured edge of absorption.", "The remaining notes are on the crystal's structure and ground state.", "In a crystal of molecules, the gap in r²SCAN+rVV10 was typically 35 to 45% narrower than by G₀W₀ in our tests.", "With spin–orbit coupling a gap in r²SCAN+rVV10 is usually too narrow, so it needn't be nearer the real one than the gap without."], "caution": "Some of these results are doubtful; see the notes after them.", "values": {"refractive_index_at_long_wavelengths": 1.95, "electronic_permittivity": 3.8, "refractive_index_at_589_nm": 2.04, "refractive_index_at_589_nm_by_polarisation": {"across c": 2.05, "along c": 2.03}, "birefringence_at_long_wavelengths": 0.015, "birefringence_at_589_nm": 0.026, "abbe_number": 13, "onset_of_direct_absorption_at_1_per_μm_eV": 3.89, "onset_above_band_gap_eV": 0.07, "onset_of_direct_absorption_at_10_per_μm_eV": 4.12, "direct_absorption_at_589_nm_per_μm": 0, "efficiency_of_an_ideal_solar_cell_0.5_μm_thick_by_direct_absorption_percent": 0.1}, "structure": {"origin_choice": 2, "cell": {"a": 7.489, "c": 5.351}, "sites": [["N", "2a", 0.75, 0.25, 0], ["H", "8i", 0.25, 0.0297, 0.0411], ["H", "16k", 0.0918, 0.63, 0.7223], ["Au", "2c", 0.25, 0.25, 0.638], ["C", "8i", 0.25, 0.5879, 0.1623]], "relaxed_in": "r²SCAN+rVV10", "starting_structure": "a measured one from the Crystallography Open Database"}, "ground_state": {"method": "r²SCAN+rVV10", "program": "dft", "energy_above_hull_meV_per_atom": 198, "magnetic_order": "none"}, "notes_on_the_results": {"notes": ["Every transition is moved up by 0.33 eV, which makes the least direct gap 3.88 eV, as in HSE06. The band gap in HSE06 is 3.82 eV, and without phonons nothing is absorbed between the two.", "The transition across r²SCAN+rVV10's least direct gap, at M, is allowed: its Kane energy 2|p|²/m is 2.11 eV, as a mean over polarisations (3.2 across c and 0.00 along c). Several states lie at each end, and the Kane energy is summed over those at one end.", "Some polarisation reaches 1 per μm at 3.88 eV, and at 3.97 eV all of them do, a spread of 0.08 eV. By axis, it is first reached at 3.88 eV across c and 3.97 eV along c.", "Up to 11 eV, the mean ε₂, smoothed by 0.1 eV, has peaks of 7.8 at 4.4 eV, 10 at 5.0 eV, 3.1 at 5.8 eV and 2.3 at 9.7 eV.", "Spin–orbit coupling, which is left out, narrows the least direct gap by 0.12 eV, and may move the onsets by as much."]}, "run_times": {"this_property": ["HSE06 single point with band energies (36 atoms, 16 k-points, bands at 2 k-points): 22 s on 16 vCPUs (Intel Xeon).", "r²SCAN+rVV10 single point with independent-particle optics (36 atoms, 54 k-points, 131 bands, k·p interpolation between the k-points): 70 s on 4 vCPUs (Intel Xeon).", "r²SCAN+rVV10 single point with independent-particle optics (36 atoms, 54 k-points, 1 k-point for the optics, 52 empty bands): 33 s on 4 vCPUs (Intel Xeon).", "Together these used 13 vCPU-minutes."]}}